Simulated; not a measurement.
{"formula": "CoCN2", "space_group": "P6_3/mmc", "property": "altermagnetism and spin splitting", "method": {"name": "r²SCAN", "program": "dft", "known_error": "Its classing of a given order agreed with a second analysis for all 137 antiferromagnets in our tests, and r²SCAN overstated the largest splitting by 40% in the one metal that we set against photoemission (Yang et al., arXiv:2405.12575)."}, "notes": ["A mean splitting is over a k-mesh with points where symmetry allows no splitting, which in our tests made it typically 5% too low, and can hide most of a small one.", "The remaining notes are on the crystal's structure and ground state.", "r²SCAN can choose the wrong magnetic order, or give one to a crystal that really has none.", "r²SCAN puts the magnetic metals Cr, Fe and Co too low in energy beside many of their compounds, so this crystal's energy above the hull may be too high."], "caution": "The crystal's structure or ground state is in some doubt; see the notes after the results.", "values": {"is_altermagnet": true, "largest_spin_moment_within_a_sphere_μB": 2.47, "wave_type": "g", "mean_splitting_in_the_top_1_eV_of_filled_states_eV": 0.06, "mean_splitting_in_the_bottom_1_eV_of_empty_states_eV": 0.0, "largest_splitting_in_those_filled_states_eV": 0.28, "is_clearly_below_other_sorts_of_order": true, "best_other_order_less_best_altermagnet_meV_per_magnetic_atom": 16}, "structure": {"cell": {"a": 3.171, "c": 9.345}, "sites": [["Co", "2a", 0, 0, 0], ["C", "2c", "1/3", "2/3", 0.25], ["N", "4f", "1/3", "2/3", 0.1187]], "relaxed_in": "r²SCAN", "starting_structure": "a calculated one from the Materials Project"}, "ground_state": {"method": "r²SCAN", "program": "dft", "energy_above_hull_meV_per_atom": 109, "magnetic_order": "antiferromagnetic"}, "notes_on_the_results": {"notes": ["In the calculated order, spins are parallel out to 3.17 Å, and opposed in all of the Co–Co pairs at 4.67 Å and in none at 5.49 Å. The real crystal's pattern can be another.", "It is an altermagnet, of g-wave type. No translation or inversion takes one spin's atoms to the other's, but a sixfold screw rotation does. So the two spins' bands are split, with a sign that changes across four surfaces through Γ. Of the orders that were searched, the best that isn't an altermagnet lies 16 meV per Co higher. That compares the best order of each sort on the structure and k-points of the search's rougher runs, and so leaves out what each gains by relaxing. An order that alternates from cell to cell is no altermagnet. For each of the 3 distinct ways to double the cell, the one that is most like this order was also run, with no atom moved from this order's own relaxed structure. The lowest of those, which alternates across the (100) planes, lies 18 meV per Co higher. The energy that is given for the best other order counts the lowest of the doubled cells too.", "The splittings leave out spin–orbit coupling, and are between each band and the same band of the other spin at its k-point. The largest splitting found in the top 1 eV of the filled states is 0.28 eV, between −0.31 and −0.03 eV from the valence top, at a point near k = (0.29, 0, 0.33). Bands are paired in order of energy, which understates a splitting where they cross. Here k is in the reciprocal axes of the conventional cell.", "The remaining notes are on the crystal's structure and ground state.", "Without a U, the gap in r²SCAN of a compound with moments on an open d shell can be several times too narrow."]}, "run_times": {"this_property": ["r²SCAN single point, 2 runs (spin-polarised): 10 s (8 atoms, 400 k-points) and 18 s (16 atoms, 200 k-points) on 4 vCPUs (AMD EPYC).", "r²SCAN single point, 2 runs (16 atoms, 200 k-points, spin-polarised): 10 to 11 s each on 16 vCPUs (AMD EPYC).", "Together these used 7.5 vCPU-minutes."]}}